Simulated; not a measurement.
{"formula": "CaPtZn4", "space_group": "F-43m", "property": "relaxed structure and formation energy", "method": {"name": "r²SCAN", "program": "our DFT code", "known_error": "On alloys and other crystals with few anions or none in our tests, it missed measured formation enthalpies by 0.05 eV per atom and volumes by 1.5% on average. Its competing phases and elements may have used any of our builds. Put on one zero, their energies agreed within 0.13 meV per atom in nine of ten, but about one magnetic run in fifty ended in another state."}, "notes": ["A learned potential took the relaxation's first steps, and DFT finished it. No distortion of lower symmetry was looked for, except any that an order of spins or orbitals brings, so the crystal may be unstable against one.", "The values with spin–orbit coupling rest on a further run, with no atom moved. All the others leave it out. In our tests on six compounds, our DFT code and VASP differed by 0.01 eV per atom on average in the coupling's effect on the formation energy.", "The hull is built from a list of measured and predicted phases of these elements, in the same method. Most of those were relaxed by a learned potential and then loosely by DFT, which in a few left the potential's cell as it was.", "In our tests the cohesive energies of 22 transition metals missed by 0.4 eV per atom on average, and a compound carries its elements' errors in proportion.", "The formation energy is relative to fcc Ca, fcc Pt and hcp Zn.", "Our list of phases has no other structure of this formula, so none was compared.", "In an intermetallic compound, boride, carbide or silicide of a transition metal, the gap in r²SCAN can be too wide as well as too narrow."], "caution": "Some of these results are doubtful; see the notes after them.", "structure": {"cell": {"a": 7.196}, "sites": [["Ca", "4a", 0, 0, 0], ["Pt", "4c", 0.25, 0.25, 0.25], ["Zn", "16e", 0.6238, 0.6238, 0.6238]], "relaxed_in": "r²SCAN", "before_relaxation": {"source": "a calculated one from the Alexandria database", "space_group": "F-43m", "cell": {"a": 7.288}, "sites": [["Ca", "4a", 0, 0, 0], ["Pt", "4c", 0.25, 0.25, 0.25], ["Zn", "16e", 0.6238, 0.6238, 0.6238]]}}, "values": {"formation_energy_eV_per_atom": -0.464, "energy_above_hull_meV_per_atom": 37, "cohesive_energy_eV_per_atom": 2.74, "band_gap_eV": 0.08, "gap_is_direct": false, "least_direct_gap_eV": 1.02, "density_g_per_cm3": 8.85, "volume_Å3_per_atom": 15.52, "magnetic_order": "none", "formation_energy_with_spin_orbit_eV_per_atom": -0.453, "band_gap_with_spin_orbit_eV": 0.13, "least_direct_gap_with_spin_orbit_eV": 0.99, "dimensions_of_bonding": 3, "is_polar": false, "nearest_neighbours_Å": {"Zn–Zn": 2.52, "Pt–Zn": 2.98, "Ca–Zn": 2.99}, "neighbours": {"Ca": "12 Zn at 2.99 Å and 4 Pt at 3.12 Å", "Pt": "12 Zn at 2.98 Å and 4 Ca at 3.12 Å", "Zn": "6 Zn (3 at 2.52 and 3 at 2.57 Å), 3 Pt at 2.98 Å and 3 Ca at 2.99 Å [icosahedron]"}, "lowest_mixture_of_other_formulas": [{"formula": "Ca4Zn51", "space_group": "R-3", "share_of_atoms": 0.466, "formation_energy_eV_per_atom": -0.196, "structure_is_from": "the Materials Project"}, {"formula": "CaPtZn", "space_group": "Pnma", "share_of_atoms": 0.297, "formation_energy_eV_per_atom": -0.862, "structure_is_by_analogy": true}, {"formula": "CaPt2Zn4", "space_group": "P4_2/mnm", "share_of_atoms": 0.237, "formation_energy_eV_per_atom": -0.65, "structure_is_from": "Alexandria"}], "energy_above_that_mixture_meV_per_atom": 37}, "notes_on_the_results": {"notes": ["With a gap as narrow as this crystal's, r²SCAN can put the wrong valley lowest, as it does in Ge.", "No lower state came from starting with parallel spins.", "The band gap is indirect, from W to X. The least direct gap lies at W."]}, "run_times": {"relaxation_and_ground_state": ["The learned potential PET-MAD, first guess at the structure, which DFT may not use (6 atoms): 10 s on 4 vCPUs (AMD EPYC).", "Our DFT code, r²SCAN single point, 7 runs (6 atoms): from 6 s (5×5×5 k-mesh, spin-polarised) to 9 s (1,024 k-points) on 4 vCPUs (AMD EPYC), summing to 48 s.", "Our DFT code, r²SCAN relaxation (6 atoms, 6×6×6 k-mesh, 4 steps): 7 s on 4 vCPUs (AMD EPYC).", "Our DFT code, r²SCAN single point with band energies, 3 runs (6 atoms, 8×8×8 k-mesh): from 8 s (bands at 6 k-points) to 16 s (bands at 96 k-points) on 4 vCPUs (AMD EPYC), summing to 33 s.", "Our DFT code, r²SCAN+SOC single point with band energies (6 atoms, 7×7×7 k-mesh, bands at 10 k-points): 14 s on 4 vCPUs (AMD EPYC).", "Together these used 7.5 vCPU-minutes."]}}